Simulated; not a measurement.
{"formula": "DyCrTeO6", "space_group": "P-31c", "property": "electric field gradients and quadrupole couplings", "method": {"name": "r²SCAN+U (U = 1 eV on Cr)", "program": "our DFT code", "known_error": "In our tests on 74 crystals, none a known magnet or with a U, 83 quadrupole couplings lay typically 10% from the measured ones, but small ones can be far off, and in four salts with nearly degenerate d orbitals Fe's Mössbauer splittings were mostly 1.6 to 3 times too large."}, "notes": ["The gradients are for atoms at rest. Vzz is the tensor's principal value of largest size. A coupling is the size of eQVzz/h, for the isotope's tabulated quadrupole moment Q (Stone, IAEA, INDC(NDS)-0833, 2021).", "Spin–orbit coupling is left out, which can move the gradients at and beside Te. In our tests it moved some heavy elements' by next to nothing, and Bi's in Bi₂Se₃ by over half.", "The gradients are those of the magnetic state, whose order, uneven filling of the orbitals or slight distortion can give a site a gradient or an asymmetry that the structure's symmetry forbids. Where it makes a site's atoms differ, the largest is given. An NQR line leaves out the hyperfine field of that order, which would split it.", "Any hyperfine field from the 4f moments of Dy is left out.", "The remaining notes are on the crystal's structure and ground state.", "Dy is calculated as trivalent, with its 4f electrons held in the core, so their moment and levels are left out. Its PAW file is pslibrary's, regenerated with an added f projector that was set by agreement with VASP.", "In our tests on oxides, the gap in r²SCAN with a U missed measured ones by 0.5 eV on average, and was about as often too wide as too narrow.", "The ground state's values with spin–orbit coupling are our DFT code's without it, plus the changes that VASP finds in r²SCAN+U, since our DFT code can't add it with our PAW files that hold 4f electrons in the core.", "r²SCAN+U can choose the wrong magnetic order, or give one to a crystal that really has none."], "caution": "The crystal's structure or ground state is in some doubt; see the notes after the results.", "values": {"sites": {"Dy": {"Vzz_1e21_V_per_m2": null}, "Cr": {"Vzz_1e21_V_per_m2": 0.89, "asymmetry": 0.02, "isotope": "53Cr", "quadrupole_coupling_size_MHz": 3.22, "highest_NQR_line_MHz": 1.61}, "Te": {"Vzz_1e21_V_per_m2": 3.06, "asymmetry": 0.04}, "O": {"Vzz_1e21_V_per_m2": 9.72, "asymmetry": 0.71, "Vzz_axis": "towards a neighbouring Te", "isotope": "17O", "quadrupole_coupling_size_MHz": 6.02, "highest_NQR_line_MHz": 1.67}}}, "structure": {"cell": {"a": 5.119, "c": 9.716}, "sites": [["Dy", "2b", 0, 0, 0], ["Cr", "2c", "1/3", "2/3", 0.25], ["Te", "2d", "2/3", "1/3", 0.25], ["O", "12i", 0.009, 0.3653, 0.6401]], "relaxed_in": "r²SCAN+U (U = 1 eV on Cr)", "starting_structure": "a calculated one from the Materials Project"}, "ground_state": {"method": "r²SCAN+U", "program": "our DFT code", "energy_above_hull_meV_per_atom": 0, "magnetic_order_without_4f_moments": "antiferromagnetic"}, "notes_on_the_results": {"notes": ["In 10²¹ V/m², Vzz comes out as −6.99 (asymmetry 0.00) at Dy. That isn't given as a value, since the 4f electrons are frozen as a round shell, which leaves out their own gradient.", "By Löwdin's projections, O's p orbital along the axis of Vzz holds 1.52 electrons, and the two across it 1.77 each on average. These counts move charge from anions to cations, so they compare only between sites with like neighbours, and to about 0.03 electron. In our tests such counts followed large changes of a gradient, but not always those of about 10%.", "The remaining notes are on the crystal's structure and ground state.", "Learned potentials relaxed some other structures of this formula and put them higher, and DFT didn't calculate them, so one may still be lower."]}, "run_times": {"this_property": ["Our DFT code, r²SCAN+U single point with electric field gradients (36 atoms, 128 k-points, spin-polarised): 69 s on 16 vCPUs (AMD EPYC).", "Our DFT code, r²SCAN+U single point (36 atoms, 128 k-points, spin-polarised): 86 s on 16 vCPUs (AMD EPYC).", "Together these used 41 vCPU-minutes."]}}